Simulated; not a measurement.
{"formula": "InTe", "space_group": "R-3m", "property": "point defect", "of": {"defect": "Se on Te's site"}, "method": {"name": "r²SCAN+rVV10 supercell at one k-point, searched from several starting structures in PBEsol, corrected for its size, and set against HSE06's band edges", "program": "VASP 6.6.1, with our DFT code for the band edges and the permittivity, and pydefect 0.10.1 for the correction"}, "notes": ["Charges from +2 to −2 were calculated, in a supercell of 48 atoms whose images lie 12.7 Å apart. There, at one mean-value k-point, away from Γ, VASP relaxed 15 defect structures with PBEsol, and then, with r²SCAN+rVV10, the best at each charge that the defect held. A relaxation stops, often at its first step in the second functional, once it is predicted to gain under 4 meV more in the first or 8 meV in the second, and that gain is counted. One that runs out of steps may have up to 50 meV left. The size correction (after Kumagai and Oba) uses a static permittivity of 8.7 to 11.7 by axis.", "An electron that might trap itself beside it wasn't sought. Only the nearest neighbours are listed, so longer bonds may be left out.", "The remaining notes are on the crystal's structure and ground state.", "Without spin–orbit coupling, a narrow gap in r²SCAN+rVV10 of a compound of Sb, Te, Hg or Tl can be too wide as well as too narrow."], "caution": "Some of these results are doubtful; see the notes after them.", "structure": {"cell": {"a": 4.317, "c": 26.71}, "sites": [["In", "6c", 0, 0, 0.052], ["Te", "6c", 0, 0, 0.2298]], "relaxed_in": "r²SCAN+rVV10", "starting_structure": "a calculated one from the Alexandria database"}, "values": {"host_band_gap_eV": 0.96, "stable_charges": [0], "transition_levels": [], "formation_energy_with_fermi_level_at_valence_band_top_eV": {"0": 0.09}, "formation_energy_with_fermi_level_in_mid_gap_eV": 0.09, "growth_for_these_energies": {"favours_the_defect": "most", "chemical_potentials_from_elements_at_0_K_eV": {"Se": -0.81, "Te": -0.37}, "in_equilibrium_with": ["solid InSe from the Materials Project"]}}, "ground_state": {"method": "r²SCAN+rVV10", "program": "our DFT code", "energy_above_hull_meV_per_atom": 0, "magnetic_order": "none"}, "notes_on_the_results": {"notes": ["Aligned by the mean electrostatic potential, HSE06's valence-band top lies 0.15 eV below r²SCAN+rVV10's, and its conduction-band bottom 0.21 eV above r²SCAN+rVV10's, whose gap is 0.59 eV with the supercell's settings. These values leave out spin–orbit coupling, which narrows the ground state's gap by 0.10 eV. Unless it is said below, a deep level stays put while those edges move, so its depth changes by that edge's shift.", "The defect is neutral at every Fermi level, with no level in the gap.", "At a charge of 0, it has 3 In at 2.69 Å, where Te had 3 In at 2.85 Å.", "With the Fermi level at the valence-band top, the formation energy is 3.33 eV at a charge of −2. By these runs that charge is never stable, and in a larger cell the defect may not keep it."], "on_the_method": {"known_error": "This sort of defect wasn't checked systematically, but donors' levels deeper than 0.1 eV were 0.4 eV from measured ones on average, and anion vacancies' 0.6 eV; formation energies were 0.5 eV off for Schottky and Frenkel pairs, nearly all in halides, and a like calculation of neutral oxygen vacancies was 0.8 eV off."}}, "run_times": {"this_property": ["Our DFT code, r²SCAN single point, 2 runs (4 atoms): 5 s (81 k-points) and 7 s (338 k-points) on 4 vCPUs (AMD EPYC).", "Our DFT code, r²SCAN single point with band energies, 2 runs (4 atoms, 196 k-points): 7 s (bands at 9 k-points) and 9 s (bands at 88 k-points) on 4 vCPUs (AMD EPYC).", "Our DFT code, HSE06 single point with band energies (4 atoms, 100 k-points, bands at 2 k-points): 6.8 min on 16 vCPUs (AMD EPYC).", "Our DFT code, r²SCAN single point with band energies (4 atoms, 196 k-points, bands at 4 k-points): 7 s on 4 vCPUs (AMD EPYC).", "Our DFT code, r²SCAN DFPT Γ-point phonons, permittivity and Born charges with their ground state (4 atoms, 338 k-points, further k-points of its own for the field's response): 43 s on 16 vCPUs (AMD EPYC).", "pydefect, finite-size charge corrections, 13 runs: 2 to 3 s each on 4 vCPUs (AMD EPYC), summing to 32 s.", "Its runs, timed or not, include those on the perfect crystal, and any on an element, but not those behind its hull of competing phases."]}}